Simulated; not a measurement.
{"formula": "Ti2Ga2Al", "space_group": "P4/m", "property": "optical response and colour of a metal", "method": {"name": "r²SCAN", "program": "dft", "known_error": "In our tests on 21 metals, its reflectance near 633 nm missed the measured one by 4 percentage points in the median, but by 19 to 28 in copper, TiN and AuAl₂, and in an earlier test by 38 in VN."}, "notes": ["The spectrum is that of independent particles, without local fields or spin–orbit coupling. The free electrons' damping isn't calculated, but taken as 0.1 eV. The transitions between bands are smeared by 0.1 eV, and their lifetimes, which would smooth peaks and dips, are left out.", "A reflectance is a flat surface's at normal incidence, and the colour is that of its mirror reflection in daylight. They and ε are means over polarisations. The film is free-standing and has that mean ε, and the sunlight is AM1.5G. The sphere is far smaller than the wavelength, and a value for a range is a mean over photon energy.", "The lowest plasmon is taken as the first energy at which ε₁ rises through zero with an ε₂ under 2, or under 5 if that zero is sharp. The strongest peak of energy loss can lie far higher. Over 8 eV ε₁ often grazes zero, so the plasmon can be many eV wide, and another zero could have counted. Its energy hasn't been tested against measurement."], "structure": {"cell": {"a": 6.25, "c": 3.978}, "sites": [["Ti", "4j", 0.1963, 0.3773, 0], ["Ga", "4k", 0.1052, 0.6857, 0.5], ["Al", "1a", 0, 0, 0], ["Al", "1d", 0.5, 0.5, 0.5]], "relaxed_in": "r²SCAN", "starting_structure": "a calculated one from the Open Quantum Materials Database"}, "values": {"unscreened_plasma_energy_of_free_electrons_eV": 3.58, "least_unscreened_plasma_energy_over_polarisations_eV": 3.0, "polarisation_of_plasmon_and_onset": "across c", "lowest_plasmon_eV": 16.4, "interband_onset_eV": null, "reflectance_percent": {"450 nm": 48, "550 nm": 50, "633 nm": 52, "650 nm": 52}, "permittivity_at_633_nm": {"ε1": 3.6, "ε2": 21}, "interband_ε2": {"0.5 eV": 51, "0.75 eV": 33, "1 eV": 31, "1.25 eV": 26, "1.5 eV": 23, "2 eV": 21, "3 eV": 16, "5 eV": 15}, "colour_CIELAB": {"L*": 76, "a*": 1, "b*": 2, "C*": 3}, "sunlight_absorbed_by_an_opaque_piece_percent": 46, "daylight_through_a_10_nm_film_percent": 24, "width_of_hyperbolic_range_eV": 0.0, "absorption_of_a_small_sphere_in_water_um2_per_um3": {"400 to 700 nm": 13, "700 to 1350 nm": 5.3}, "mean_interband_ε2_from_800_to_2500_nm": 31}, "ground_state": {"method": "r²SCAN", "program": "dft", "energy_above_hull_meV_per_atom": 8, "magnetic_order": "none"}, "notes_on_the_results": {"notes": ["The free electrons' plasma energy is 3.58 eV (3.8 across c and 3.0 along c). The plasmon is given for light polarised across c, where the crystal conducts best. That polarisation's ε₁ first rises through zero at 1.17 eV, but with an ε₂ of 28 that is too damped to count as a plasmon. The lowest zero that is sharp, or has little loss, is the plasmon at 16.40 eV.", "Up to 8 eV, the mean ε₂ of the transitions between bands has a local peak of 16 at 5.2 eV. For light polarised across c, the ε₂ of the transitions between bands is already over 1 at 0.3 eV, the lowest energy that is looked at, so no onset is given. A clear window, in which it stays under 1 just above the plasmon, is looked for only where the plasmon lies under 5 eV.", "At 633 nm, depending on the polarisation, it reflects 53% across c and 51% along c, a contrast of 2 points.", "The absorption of a small sphere of it in water has no strong, clear peak between 0.5 and 5 eV, but rises to 32 μm² per μm³ by 5 eV. The sphere's plasmon needs ε₁ near −3.5 and a small ε₂.", "From 0.66 eV to 1.16 eV, ε₁ is negative for one polarisation and positive for another, and that is the widest of several such stretches. But to count as hyperbolic it has to be larger in size than ε₂ in both, and no such range is 0.05 eV wide. Within that stretch it comes nearest at 0.80 eV, where ε is −5.8 + 35i across c and 6.0 + 36i along c."]}, "run_times": {"this_property": ["r²SCAN single point with independent-particle optics (10 atoms, 400 k-points, 68 empty bands): 21 min on 4 vCPUs (AMD EPYC)."]}}